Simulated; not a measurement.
{"series": "A molecule breaks one of a surface atom's bonds (the etchant: H₂O; the proton's relay: none; the atom's end groups: (OCH₃); the atom's bonds to the solid: 3; the kind of bond: an end group's)", "what_changes": "the surface and its site", "about": "These values are gathered from the members' own records, and the series may have further members that aren't given here. A pair of members is compared in the methods that have both. The methods disagree on it if two put it in opposite orders, each by more than any stated margin, and it's otherwise too close to tell if one is within that margin. Signs are counted likewise. A percentage is null where the mean size is within the margin. Agreement between methods doesn't show that they're right.", "quantities": [{"quantity": "the barrier from the lowest earlier minimum on the surface to the saddle, in eV", "methods_and_checks": ["Plane-wave PAW DFT on slabs in VASP 6.6.1, with no zero-point terms. A learned potential proposed the structures, r²SCAN+rVV10 converged them, and any other method is a single point on those. Where 17 saddles from the same search were set against experiments, mostly for small molecules on silicon and metals, r²SCAN+rVV10's energy from the gas was off by 0.38 eV on average (70% of their mean size), and too low in 16. Against seven measured activation energies of eliminations from silanes, halodisilanes and germanes in the gas, r²SCAN+rVV10 with zero-point terms was off by 0.18 eV on average (8%), and missed our mark on the changes between like reactions (0.28 eV off, or about 100% of their mean size). On those molecules ωB97M-V (7%) and CCSD(T) (5%) met our marks. The highest step of one atom's removal didn't predict the measured activation energies of eight whole etches of Si and SiO₂, and missed our mark. Three of those, all by halogens or their atoms, had a stage for which no path to a stable product was found, and the other five were off by 0.8 eV on average (about 80%). These checks, and any counts of repeated searches, are from calculations in our DFT code, another code. The quickest 26 of 28 steps that were searched afresh in both codes had the same sort of outcome, though in one a search found only a part of the path. Their r²SCAN+rVV10 barriers and other energies differed by a mean 0.018 eV (under 2%), and by at most 0.05 eV but for two reaction energies (0.13 and 0.28 eV), whose searches probably found different products. The other 2 weren't compared. RPBE has no dispersion term, so can put a state that dispersion binds, as it does a large adsorbed molecule, far too high. The methods' agreement is therefore also counted without it. A value “on a cluster” is a hybrid's on the slab, corrected to the named method on a cluster that is cut from it, and so isn't independent of that hybrid's."], "members": [{"member": "α-cristobalite SiO₂(101) with 4.9 OCH₃ per nm²; site 1; (*O)₃Si(OCH₃); bond to OCH₃", "r²SCAN+rVV10": 1.48, "CCSD(T) on a cluster": 1.67, "HSE06-D3(BJ)": 1.56, "rev-vdW-DF2": 1.43, "RPBE": 1.78, "ωB97M-V on a cluster": 1.58}, {"member": "α-cristobalite SiO₂(101) with 4.9 single silanols per nm²; site 1; (*O)₃Si(OCH₃); bond to OCH₃", "r²SCAN+rVV10": 1.58, "CCSD(T) on a cluster": 1.76, "HSE06-D3(BJ)": 1.64, "rev-vdW-DF2": 1.54, "RPBE": 1.79, "ωB97M-V on a cluster": 1.66}, {"member": "β-Si₃N₄(0001) with 6.0 NH₂ and 6.0 NH per nm²; site 1; (*N)₂(*NH)Si(OCH₃); bond to OCH₃", "note": "Its own record lists a doubt. A proton is held on the way by the surface's own N, so the surface helps this path as a base or a relay would. ", "r²SCAN+rVV10": 2.15, "CCSD(T) on a cluster": 2.34, "HSE06-D3(BJ)": 2.22, "rev-vdW-DF2": 2.02, "RPBE": 2.35, "ωB97M-V on a cluster": 2.27}], "agreement": {"margin": 0.03, "all methods but CCSD(T) on a cluster and RPBE and ωB97M-V on a cluster": {"on_each_member's_sign": {"agree": 3, "disagree": 0}, "on_each_pair's_order": {"agree": 3, "disagree": 0}}, "all methods": {"on_each_member's_sign": {"agree": 3, "disagree": 0}, "on_each_pair's_order": {"agree": 2, "disagree": 0, "too_close_to_tell": 1}}, "HSE06-D3(BJ) against r²SCAN+rVV10": {"on_each_member's_sign": {"agree": 3, "disagree": 0}, "on_each_pair's_order": {"agree": 3, "disagree": 0}, "mean_difference": 0.07, "mean_absolute_difference_as_percent_of_the_mean_size": 4.0, "mean_absolute_difference_in_changes_between_members_as_percent_of_their_mean_size": 3.0}, "rev-vdW-DF2 against r²SCAN+rVV10": {"on_each_member's_sign": {"agree": 3, "disagree": 0}, "on_each_pair's_order": {"agree": 3, "disagree": 0}, "mean_difference": -0.0733, "mean_absolute_difference_as_percent_of_the_mean_size": 4.2, "mean_absolute_difference_in_changes_between_members_as_percent_of_their_mean_size": 13.4}, "CCSD(T) on a cluster against r²SCAN+rVV10": {"on_each_member's_sign": {"agree": 3, "disagree": 0}, "on_each_pair's_order": {"agree": 3, "disagree": 0}, "mean_difference": 0.187, "mean_absolute_difference_as_percent_of_the_mean_size": 10.7, "mean_absolute_difference_in_changes_between_members_as_percent_of_their_mean_size": 1.5}, "RPBE against r²SCAN+rVV10": {"on_each_member's_sign": {"agree": 3, "disagree": 0}, "on_each_pair's_order": {"agree": 2, "disagree": 0, "too_close_to_tell": 1}, "mean_difference": 0.237, "mean_absolute_difference_as_percent_of_the_mean_size": 13.6, "mean_absolute_difference_in_changes_between_members_as_percent_of_their_mean_size": 14.9}, "ωB97M-V on a cluster against r²SCAN+rVV10": {"on_each_member's_sign": {"agree": 3, "disagree": 0}, "on_each_pair's_order": {"agree": 3, "disagree": 0}, "mean_difference": 0.1, "mean_absolute_difference_as_percent_of_the_mean_size": 5.8, "mean_absolute_difference_in_changes_between_members_as_percent_of_their_mean_size": 6.0}}}, {"quantity": "the largest rise on the whole way from the reactants to the products, any desorption included, in eV", "methods_and_checks": ["Plane-wave PAW DFT on slabs in VASP 6.6.1, with no zero-point terms. A learned potential proposed the structures, r²SCAN+rVV10 converged them, and any other method is a single point on those. Where 17 saddles from the same search were set against experiments, mostly for small molecules on silicon and metals, r²SCAN+rVV10's energy from the gas was off by 0.38 eV on average (70% of their mean size), and too low in 16. Against seven measured activation energies of eliminations from silanes, halodisilanes and germanes in the gas, r²SCAN+rVV10 with zero-point terms was off by 0.18 eV on average (8%), and missed our mark on the changes between like reactions (0.28 eV off, or about 100% of their mean size). On those molecules ωB97M-V (7%) and CCSD(T) (5%) met our marks. The highest step of one atom's removal didn't predict the measured activation energies of eight whole etches of Si and SiO₂, and missed our mark. Three of those, all by halogens or their atoms, had a stage for which no path to a stable product was found, and the other five were off by 0.8 eV on average (about 80%). These checks, and any counts of repeated searches, are from calculations in our DFT code, another code. The quickest 26 of 28 steps that were searched afresh in both codes had the same sort of outcome, though in one a search found only a part of the path. Their r²SCAN+rVV10 barriers and other energies differed by a mean 0.018 eV (under 2%), and by at most 0.05 eV but for two reaction energies (0.13 and 0.28 eV), whose searches probably found different products. The other 2 weren't compared. RPBE has no dispersion term, so can put a state that dispersion binds, as it does a large adsorbed molecule, far too high. The methods' agreement is therefore also counted without it. A value “on a cluster” is a hybrid's on the slab, corrected to the named method on a cluster that is cut from it, and so isn't independent of that hybrid's."], "members": [{"member": "α-cristobalite SiO₂(101) with 4.9 OCH₃ per nm²; site 1; (*O)₃Si(OCH₃); bond to OCH₃", "r²SCAN+rVV10": 1.48, "CCSD(T) on a cluster": 1.67, "HSE06-D3(BJ)": 1.56, "rev-vdW-DF2": 1.43, "RPBE": 1.78, "ωB97M-V on a cluster": 1.58}, {"member": "α-cristobalite SiO₂(101) with 4.9 single silanols per nm²; site 1; (*O)₃Si(OCH₃); bond to OCH₃", "r²SCAN+rVV10": 1.58, "CCSD(T) on a cluster": 1.76, "HSE06-D3(BJ)": 1.64, "rev-vdW-DF2": 1.54, "RPBE": 1.79, "ωB97M-V on a cluster": 1.66}, {"member": "β-Si₃N₄(0001) with 6.0 NH₂ and 6.0 NH per nm²; site 1; (*N)₂(*NH)Si(OCH₃); bond to OCH₃", "note": "Its own record lists a doubt. A proton is held on the way by the surface's own N, so the surface helps this path as a base or a relay would. ", "r²SCAN+rVV10": 2.15, "CCSD(T) on a cluster": 2.34, "HSE06-D3(BJ)": 2.22, "rev-vdW-DF2": 2.02, "RPBE": 2.35, "ωB97M-V on a cluster": 2.27}], "agreement": {"margin": 0.03, "all methods but CCSD(T) on a cluster and RPBE and ωB97M-V on a cluster": {"on_each_member's_sign": {"agree": 3, "disagree": 0}, "on_each_pair's_order": {"agree": 3, "disagree": 0}}, "all methods": {"on_each_member's_sign": {"agree": 3, "disagree": 0}, "on_each_pair's_order": {"agree": 2, "disagree": 0, "too_close_to_tell": 1}}, "HSE06-D3(BJ) against r²SCAN+rVV10": {"on_each_member's_sign": {"agree": 3, "disagree": 0}, "on_each_pair's_order": {"agree": 3, "disagree": 0}, "mean_difference": 0.07, "mean_absolute_difference_as_percent_of_the_mean_size": 4.0, "mean_absolute_difference_in_changes_between_members_as_percent_of_their_mean_size": 3.0}, "rev-vdW-DF2 against r²SCAN+rVV10": {"on_each_member's_sign": {"agree": 3, "disagree": 0}, "on_each_pair's_order": {"agree": 3, "disagree": 0}, "mean_difference": -0.0733, "mean_absolute_difference_as_percent_of_the_mean_size": 4.2, "mean_absolute_difference_in_changes_between_members_as_percent_of_their_mean_size": 13.4}, "CCSD(T) on a cluster against r²SCAN+rVV10": {"on_each_member's_sign": {"agree": 3, "disagree": 0}, "on_each_pair's_order": {"agree": 3, "disagree": 0}, "mean_difference": 0.187, "mean_absolute_difference_as_percent_of_the_mean_size": 10.7, "mean_absolute_difference_in_changes_between_members_as_percent_of_their_mean_size": 1.5}, "RPBE against r²SCAN+rVV10": {"on_each_member's_sign": {"agree": 3, "disagree": 0}, "on_each_pair's_order": {"agree": 2, "disagree": 0, "too_close_to_tell": 1}, "mean_difference": 0.237, "mean_absolute_difference_as_percent_of_the_mean_size": 13.6, "mean_absolute_difference_in_changes_between_members_as_percent_of_their_mean_size": 14.9}, "ωB97M-V on a cluster against r²SCAN+rVV10": {"on_each_member's_sign": {"agree": 3, "disagree": 0}, "on_each_pair's_order": {"agree": 3, "disagree": 0}, "mean_difference": 0.1, "mean_absolute_difference_as_percent_of_the_mean_size": 5.8, "mean_absolute_difference_in_changes_between_members_as_percent_of_their_mean_size": 6.0}}}, {"quantity": "the saddle's energy from the gas, in eV", "methods_and_checks": ["Plane-wave PAW DFT on slabs in VASP 6.6.1, with no zero-point terms. A learned potential proposed the structures, r²SCAN+rVV10 converged them, and any other method is a single point on those. Where 17 saddles from the same search were set against experiments, mostly for small molecules on silicon and metals, r²SCAN+rVV10's energy from the gas was off by 0.38 eV on average (70% of their mean size), and too low in 16. Against seven measured activation energies of eliminations from silanes, halodisilanes and germanes in the gas, r²SCAN+rVV10 with zero-point terms was off by 0.18 eV on average (8%), and missed our mark on the changes between like reactions (0.28 eV off, or about 100% of their mean size). On those molecules ωB97M-V (7%) and CCSD(T) (5%) met our marks. The highest step of one atom's removal didn't predict the measured activation energies of eight whole etches of Si and SiO₂, and missed our mark. Three of those, all by halogens or their atoms, had a stage for which no path to a stable product was found, and the other five were off by 0.8 eV on average (about 80%). These checks, and any counts of repeated searches, are from calculations in our DFT code, another code. The quickest 26 of 28 steps that were searched afresh in both codes had the same sort of outcome, though in one a search found only a part of the path. Their r²SCAN+rVV10 barriers and other energies differed by a mean 0.018 eV (under 2%), and by at most 0.05 eV but for two reaction energies (0.13 and 0.28 eV), whose searches probably found different products. The other 2 weren't compared. RPBE has no dispersion term, so can put a state that dispersion binds, as it does a large adsorbed molecule, far too high. The methods' agreement is therefore also counted without it. A value “on a cluster” is a hybrid's on the slab, corrected to the named method on a cluster that is cut from it, and so isn't independent of that hybrid's."], "members": [{"member": "α-cristobalite SiO₂(101) with 4.9 OCH₃ per nm²; site 1; (*O)₃Si(OCH₃); bond to OCH₃", "r²SCAN+rVV10": 1.0, "CCSD(T) on a cluster": 1.27, "HSE06-D3(BJ)": 1.14, "rev-vdW-DF2": 1.01, "RPBE": 1.74, "ωB97M-V on a cluster": 1.16}, {"member": "α-cristobalite SiO₂(101) with 4.9 single silanols per nm²; site 1; (*O)₃Si(OCH₃); bond to OCH₃", "r²SCAN+rVV10": 0.85, "CCSD(T) on a cluster": 1.08, "HSE06-D3(BJ)": 0.95, "rev-vdW-DF2": 0.87, "RPBE": 1.43, "ωB97M-V on a cluster": 0.98}, {"member": "β-Si₃N₄(0001) with 6.0 NH₂ and 6.0 NH per nm²; site 1; (*N)₂(*NH)Si(OCH₃); bond to OCH₃", "note": "Its own record lists a doubt. A proton is held on the way by the surface's own N, so the surface helps this path as a base or a relay would. ", "r²SCAN+rVV10": 1.61, "CCSD(T) on a cluster": 1.87, "HSE06-D3(BJ)": 1.75, "rev-vdW-DF2": 1.54, "RPBE": 2.22, "ωB97M-V on a cluster": 1.79}], "agreement": {"margin": 0.03, "all methods but CCSD(T) on a cluster and RPBE and ωB97M-V on a cluster": {"on_each_member's_sign": {"agree": 3, "disagree": 0}, "on_each_pair's_order": {"agree": 3, "disagree": 0}}, "all methods": {"on_each_member's_sign": {"agree": 3, "disagree": 0}, "on_each_pair's_order": {"agree": 3, "disagree": 0}}, "HSE06-D3(BJ) against r²SCAN+rVV10": {"on_each_member's_sign": {"agree": 3, "disagree": 0}, "on_each_pair's_order": {"agree": 3, "disagree": 0}, "mean_difference": 0.127, "mean_absolute_difference_as_percent_of_the_mean_size": 11.0, "mean_absolute_difference_in_changes_between_members_as_percent_of_their_mean_size": 5.3}, "rev-vdW-DF2 against r²SCAN+rVV10": {"on_each_member's_sign": {"agree": 3, "disagree": 0}, "on_each_pair's_order": {"agree": 3, "disagree": 0}, "mean_difference": -0.0133, "mean_absolute_difference_as_percent_of_the_mean_size": 2.9, "mean_absolute_difference_in_changes_between_members_as_percent_of_their_mean_size": 11.8}, "CCSD(T) on a cluster against r²SCAN+rVV10": {"on_each_member's_sign": {"agree": 3, "disagree": 0}, "on_each_pair's_order": {"agree": 3, "disagree": 0}, "mean_difference": 0.253, "mean_absolute_difference_as_percent_of_the_mean_size": 22.0, "mean_absolute_difference_in_changes_between_members_as_percent_of_their_mean_size": 5.3}, "RPBE against r²SCAN+rVV10": {"on_each_member's_sign": {"agree": 3, "disagree": 0}, "on_each_pair's_order": {"agree": 3, "disagree": 0}, "mean_difference": 0.643, "mean_absolute_difference_as_percent_of_the_mean_size": 55.8, "mean_absolute_difference_in_changes_between_members_as_percent_of_their_mean_size": 21.1}, "ωB97M-V on a cluster against r²SCAN+rVV10": {"on_each_member's_sign": {"agree": 3, "disagree": 0}, "on_each_pair's_order": {"agree": 3, "disagree": 0}, "mean_difference": 0.157, "mean_absolute_difference_as_percent_of_the_mean_size": 13.6, "mean_absolute_difference_in_changes_between_members_as_percent_of_their_mean_size": 6.6}}}, {"quantity": "the adsorption energy, in eV", "methods_and_checks": ["Plane-wave PAW DFT on slabs in VASP 6.6.1, with no zero-point terms. A learned potential proposed the structures, r²SCAN+rVV10 converged them, and any other method is a single point on those. Where 17 saddles from the same search were set against experiments, mostly for small molecules on silicon and metals, r²SCAN+rVV10's energy from the gas was off by 0.38 eV on average (70% of their mean size), and too low in 16. Against seven measured activation energies of eliminations from silanes, halodisilanes and germanes in the gas, r²SCAN+rVV10 with zero-point terms was off by 0.18 eV on average (8%), and missed our mark on the changes between like reactions (0.28 eV off, or about 100% of their mean size). On those molecules ωB97M-V (7%) and CCSD(T) (5%) met our marks. The highest step of one atom's removal didn't predict the measured activation energies of eight whole etches of Si and SiO₂, and missed our mark. Three of those, all by halogens or their atoms, had a stage for which no path to a stable product was found, and the other five were off by 0.8 eV on average (about 80%). These checks, and any counts of repeated searches, are from calculations in our DFT code, another code. The quickest 26 of 28 steps that were searched afresh in both codes had the same sort of outcome, though in one a search found only a part of the path. Their r²SCAN+rVV10 barriers and other energies differed by a mean 0.018 eV (under 2%), and by at most 0.05 eV but for two reaction energies (0.13 and 0.28 eV), whose searches probably found different products. The other 2 weren't compared. RPBE has no dispersion term, so can put a state that dispersion binds, as it does a large adsorbed molecule, far too high. The methods' agreement is therefore also counted without it. A value “on a cluster” is a hybrid's on the slab, corrected to the named method on a cluster that is cut from it, and so isn't independent of that hybrid's."], "members": [{"member": "α-cristobalite SiO₂(101) with 4.9 OCH₃ per nm²; site 1; (*O)₃Si(OCH₃); bond to OCH₃", "r²SCAN+rVV10": -0.48, "CCSD(T) on a cluster": -0.41, "HSE06-D3(BJ)": -0.42, "rev-vdW-DF2": -0.42, "RPBE": -0.03, "ωB97M-V on a cluster": -0.42}, {"member": "α-cristobalite SiO₂(101) with 4.9 single silanols per nm²; site 1; (*O)₃Si(OCH₃); bond to OCH₃", "r²SCAN+rVV10": -0.73, "CCSD(T) on a cluster": -0.68, "HSE06-D3(BJ)": -0.69, "rev-vdW-DF2": -0.67, "RPBE": -0.35, "ωB97M-V on a cluster": -0.68}, {"member": "β-Si₃N₄(0001) with 6.0 NH₂ and 6.0 NH per nm²; site 1; (*N)₂(*NH)Si(OCH₃); bond to OCH₃", "note": "Its own record lists a doubt.", "r²SCAN+rVV10": -0.53, "CCSD(T) on a cluster": -0.47, "HSE06-D3(BJ)": -0.48, "rev-vdW-DF2": -0.48, "RPBE": -0.13, "ωB97M-V on a cluster": -0.48}], "agreement": {"margin": 0.03, "all methods but CCSD(T) on a cluster and RPBE and ωB97M-V on a cluster": {"on_each_member's_sign": {"agree": 3, "disagree": 0}, "on_each_pair's_order": {"agree": 3, "disagree": 0}}, "all methods": {"on_each_member's_sign": {"agree": 2, "disagree": 0, "too_close_to_tell": 1}, "on_each_pair's_order": {"agree": 3, "disagree": 0}}, "HSE06-D3(BJ) against r²SCAN+rVV10": {"on_each_member's_sign": {"agree": 3, "disagree": 0}, "on_each_pair's_order": {"agree": 3, "disagree": 0}, "mean_difference": 0.05, "mean_absolute_difference_as_percent_of_the_mean_size": 8.6, "mean_absolute_difference_in_changes_between_members_as_percent_of_their_mean_size": 8.0}, "rev-vdW-DF2 against r²SCAN+rVV10": {"on_each_member's_sign": {"agree": 3, "disagree": 0}, "on_each_pair's_order": {"agree": 3, "disagree": 0}, "mean_difference": 0.0567, "mean_absolute_difference_as_percent_of_the_mean_size": 9.8, "mean_absolute_difference_in_changes_between_members_as_percent_of_their_mean_size": 4.0}, "CCSD(T) on a cluster against r²SCAN+rVV10": {"on_each_member's_sign": {"agree": 3, "disagree": 0}, "on_each_pair's_order": {"agree": 3, "disagree": 0}, "mean_difference": 0.06, "mean_absolute_difference_as_percent_of_the_mean_size": 10.3, "mean_absolute_difference_in_changes_between_members_as_percent_of_their_mean_size": 8.0}, "RPBE against r²SCAN+rVV10": {"on_each_member's_sign": {"agree": 2, "disagree": 0, "too_close_to_tell": 1}, "on_each_pair's_order": {"agree": 3, "disagree": 0}, "mean_difference": 0.41, "mean_absolute_difference_as_percent_of_the_mean_size": 70.7, "mean_absolute_difference_in_changes_between_members_as_percent_of_their_mean_size": 28.0}, "ωB97M-V on a cluster against r²SCAN+rVV10": {"on_each_member's_sign": {"agree": 3, "disagree": 0}, "on_each_pair's_order": {"agree": 3, "disagree": 0}, "mean_difference": 0.0533, "mean_absolute_difference_as_percent_of_the_mean_size": 9.2, "mean_absolute_difference_in_changes_between_members_as_percent_of_their_mean_size": 4.0}}}, {"quantity": "the reaction energy, in eV", "methods_and_checks": ["Plane-wave PAW DFT on slabs in VASP 6.6.1, with no zero-point terms. A learned potential proposed the structures, r²SCAN+rVV10 converged them, and any other method is a single point on those. Where 17 saddles from the same search were set against experiments, mostly for small molecules on silicon and metals, r²SCAN+rVV10's energy from the gas was off by 0.38 eV on average (70% of their mean size), and too low in 16. Against seven measured activation energies of eliminations from silanes, halodisilanes and germanes in the gas, r²SCAN+rVV10 with zero-point terms was off by 0.18 eV on average (8%), and missed our mark on the changes between like reactions (0.28 eV off, or about 100% of their mean size). On those molecules ωB97M-V (7%) and CCSD(T) (5%) met our marks. The highest step of one atom's removal didn't predict the measured activation energies of eight whole etches of Si and SiO₂, and missed our mark. Three of those, all by halogens or their atoms, had a stage for which no path to a stable product was found, and the other five were off by 0.8 eV on average (about 80%). These checks, and any counts of repeated searches, are from calculations in our DFT code, another code. The quickest 26 of 28 steps that were searched afresh in both codes had the same sort of outcome, though in one a search found only a part of the path. Their r²SCAN+rVV10 barriers and other energies differed by a mean 0.018 eV (under 2%), and by at most 0.05 eV but for two reaction energies (0.13 and 0.28 eV), whose searches probably found different products. The other 2 weren't compared. RPBE has no dispersion term, so can put a state that dispersion binds, as it does a large adsorbed molecule, far too high. The methods' agreement is therefore also counted without it. A value “on a cluster” is a hybrid's on the slab, corrected to the named method on a cluster that is cut from it, and so isn't independent of that hybrid's."], "members": [{"member": "α-cristobalite SiO₂(101) with 4.9 OCH₃ per nm²; site 1; (*O)₃Si(OCH₃); bond to OCH₃", "note": "It's to the lowest product found. The path's own is +0.13 eV in r²SCAN+rVV10.", "r²SCAN+rVV10": 0.06, "HSE06-D3(BJ)": 0.08, "rev-vdW-DF2": 0.08, "RPBE": -0.14}, {"member": "α-cristobalite SiO₂(101) with 4.9 single silanols per nm²; site 1; (*O)₃Si(OCH₃); bond to OCH₃", "note": "It's to the lowest product found. The path's own is +0.13 eV in r²SCAN+rVV10.", "r²SCAN+rVV10": 0.04, "HSE06-D3(BJ)": 0.05, "rev-vdW-DF2": 0.05, "RPBE": -0.09}, {"member": "β-Si₃N₄(0001) with 6.0 NH₂ and 6.0 NH per nm²; site 1; (*N)₂(*NH)Si(OCH₃); bond to OCH₃", "note": "Its own record lists a doubt.", "r²SCAN+rVV10": -0.21, "CCSD(T) on a cluster": -0.18, "HSE06-D3(BJ)": -0.21, "rev-vdW-DF2": -0.22, "RPBE": -0.49, "ωB97M-V on a cluster": -0.17}], "agreement": {"margin": 0.03, "all methods but RPBE and CCSD(T) on a cluster and ωB97M-V on a cluster": {"on_each_member's_sign": {"agree": 3, "disagree": 0}, "on_each_pair's_order": {"agree": 2, "disagree": 0, "too_close_to_tell": 1}}, "all methods": {"on_each_member's_sign": {"agree": 1, "disagree": 2}, "on_each_pair's_order": {"agree": 2, "disagree": 0, "too_close_to_tell": 1}}, "HSE06-D3(BJ) against r²SCAN+rVV10": {"on_each_member's_sign": {"agree": 3, "disagree": 0}, "on_each_pair's_order": {"agree": 2, "disagree": 0, "too_close_to_tell": 1}, "mean_difference": 0.01, "mean_absolute_difference_as_percent_of_the_mean_size": 9.7, "mean_absolute_difference_in_changes_between_members_as_percent_of_their_mean_size": 7.4}, "rev-vdW-DF2 against r²SCAN+rVV10": {"on_each_member's_sign": {"agree": 3, "disagree": 0}, "on_each_pair's_order": {"agree": 2, "disagree": 0, "too_close_to_tell": 1}, "mean_difference": 0.00667, "mean_absolute_difference_as_percent_of_the_mean_size": 12.9, "mean_absolute_difference_in_changes_between_members_as_percent_of_their_mean_size": 11.1}, "RPBE against r²SCAN+rVV10": {"on_each_member's_sign": {"agree": 1, "disagree": 2}, "on_each_pair's_order": {"agree": 2, "disagree": 0, "too_close_to_tell": 1}, "mean_difference": -0.203, "mean_absolute_difference_as_percent_of_the_mean_size": 196.8, "mean_absolute_difference_in_changes_between_members_as_percent_of_their_mean_size": 55.6}}}]}